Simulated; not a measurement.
{"film": "amorphous In–Ga–Zn oxide (In:Ga:Zn = 4:2:3)", "defect": "one H in an oxygen vacancy", "method": "Plane-wave PAW DFT in VASP 6.6.1, with the potentials In_d, Ga_d_GW, Zn, O and H, at 450 eV, in a periodic amorphous cell of about 72 metal atoms, made self-consistent at the one k-point (¼, ¼, ¼). Each run begins with a rough one in PBEsol, which in a charged cell gives a BRMIX warning, as it starts from neutral atoms. Every run is a single point at a structure that r²SCAN relaxed in our DFT code, in a cell that a learned potential had quenched. A defect's structure is a minimum from a search about one site. It needn't be the lowest there, nor its charge the stable one. The cell has one defect for about 100 O, and a uniform background cancels any charge. Its O are matched to the perfect film's by the least movement, which also names any vacant site, and a distance from the defect is from the nearest of that site and its H. r²SCAN and LAK are meta-GGAs, and HSE06 is a screened hybrid. A shift is a core electron's binding energy, as XPS sees it, less its element's mean in the perfect cell. An initial-state shift has no hole, and is that of the depth of r²SCAN's 1s level, for the metals too. A shift with the hole comes from the cost in total energy of taking an electron from one atom's O 1s, In 3d, Ga 2p or Zn 2p shell and out of the cell, while the valence electrons relax, without spin, and the atoms and the other core electrons are held. That cost less the 1s level's depth is set against its mean over eight O, or two atoms of that metal, drawn at random from the perfect cell, and the difference is added to the initial-state shift. A defect's cell is aligned with the perfect one on the levels of the half of the atoms that lie furthest from the defect. The atoms described are any hydroxyl's O, the nearest metal to any H on metal and, where electrons are trapped, the nearby metal or pair of metals whose spheres gain most s electrons in r²SCAN. Beside an H, those must also match the metals that hold the electrons in our DFT code. If that leaves no O or no metal, the most changed one is added, which is that within 4 Å whose 1s level the defect moves most, up or down. In, Ga and Zn count as bonded to O within 2.65, 2.35 and 2.5 Å, and to H within 2.45, 2.2 and 2.25, and H to O within 1.3.", "film's_making": "The film is modelled by 6 cubic, periodic and stoichiometric cells of 168 atoms, with no surface and no hydrogen of their own. A learned potential cooled each from a melt, at 10 K/ps from 1,900 to 700 K, at no pressure. 2 more of this film's cells were dropped for beginning to crystallise. r²SCAN relaxed the cells to zero pressure, though a cube keeps a shear stress of about 1 GPa, and aged them: it put a vacancy (neutral, and +2) or a proton at each O, or a hydride beside each metal atom, relaxed, undid that and relaxed again, and kept any form that was over 0.04 eV lower with no O–O or metal–metal bond. A wider search can still find lower ones. A sputtered or ALD film isn't made so, and its structure may differ.", "known_errors": "An initial-state shift can have the wrong sign beside a defect: in our first 450 or so defects, r²SCAN's hole added 0.4 to 1.0 eV at a hydroxyl, and took 0.3 to 1.0 eV from a metal with trapped electrons, 0.2 ± 0.1 from a hydride's metal and 0.1 ± 0.2 from an O beside a vacancy. Beside a charged defect that was alone, with no free carriers, the shifts would be roughly 0.2 eV higher for each positive charge and lower for each negative one, which can be 100% of them, and that isn't added. The few drawn atoms leave the zero of the shifts with a hole unsure by about 0.04 eV, or 8% of a shift of 0.5 eV. In five defects' cells, a cutoff of 600 eV or four k-points moved r²SCAN's shifts by at most 0.01 eV, or 2% of their mean size. Between gases, such shifts were within about 5% of those of PySCF with all electrons, though each metal had only two or three gases. No larger cell was tried, and no second code has repeated a film.", "lab_check": "Against hydroxyls' measured O 1s shifts in eight crystalline hydroxides and oxyhydroxides, r²SCAN's were 14% (0.16 eV) off on average, mostly too small, which passes our bar of 25%. LAK's and HSE06's were 12% off. In amorphous InGaZnO₄, ZnGa₂O₄ and ZnAl₂O₄, seven separations of O 1s from a metal's line, less the same in that metal's own oxide, were 92% (0.23 eV) off in r²SCAN, which misses that bar, though the sources themselves scatter by 0.1 to 0.3 eV. The shifts of metal–metal bonds in GaSe and InSe had the right sign and were 33% too small, but are too few for a test. No shift at a vacancy or a hydride was checked.", "series": "XPS shifts: single H atoms in oxygen vacancies in amorphous In–Ga–Zn oxide (In:Ga:Zn = 4:2:3)", "cell": {"name": "cell 2, site 113", "atoms_with_no_defect": "In32 Ga16 Zn24 O96", "side_Å": 12.93, "film's_density_g/cm³": 6.04}, "charge": "+1", "hydrogen_is": "H on metal", "metals_about_the_vacant_site_in_the_perfect_film": "In3", "atoms_within_4_Å_of_the_defect_or_described_below,_by_their_numbers_in_this_cell,_xyz_in_Å": "the vacant site: -0.10 -0.21 0.22; H 167: 0.00 0.00 0.00; In 14: -0.38 1.74 0.56; In 3: 0.24 -0.98 -1.79; In 15: -0.10 -1.49 2.07; O 94: 1.01 -2.30 -0.16; O 141: -2.17 -1.00 1.64; O 87: 1.88 -0.81 2.08; O 88: -2.11 1.82 -0.70; O 109: 1.70 2.19 0.76; O 136: -1.58 -1.92 -1.64; Ga 44: 2.58 -1.55 0.55; O 112: 0.28 2.74 -1.33; Zn 57: -2.64 -1.97 0.01; O 158: 1.77 0.22 -2.61; In 16: 2.46 1.74 -1.15; O 159: -1.37 0.42 -2.90; O 120: 3.23 -0.33 -0.61; Ga 36: -1.13 2.24 -2.43; O 95: -1.18 2.43 2.29; O 153: -0.33 -3.60 1.80; O 110: -0.55 -1.08 4.02; Ga 41: 0.66 -4.12 0.24", "atoms": [{"line": "O 1s of atom 94", "is": "the most changed O within 4 Å", "neighbours_(and_how_many_O_each_metal_has)": "Ga at 1.87 Å (4 O), Ga at 1.90 Å (4 O), In at 2.23 Å (5 O), In at 2.62 Å (5 O)", "from_the_defect_Å": 2.4, "in_the_perfect_film": "Ga at 1.85 Å (4 O), Ga at 1.85 Å (4 O), In at 2.21 Å (6 O)", "moved_from_there_Å": 0.47, "initial-state_shift_in_r²SCAN_eV": 0.49, "of_which_the_change_from_the_perfect_film_eV": 0.59, "shift_with_the_hole_eV": {"r²SCAN": 0.54, "LAK": 0.56, "HSE06": 0.57}}, {"line": "In 3d of atom 14", "is": "the nearest metal to an H on metal", "neighbours": "O at 2.03, 2.14, 2.14 and 2.23 Å; H at 1.86 Å; nearest metal Ga at 3.12 Å", "from_the_defect_Å": 1.86, "in_the_perfect_film": "O at 2.04, 2.05, 2.15, 2.16 and 2.23 Å; nearest metal Ga at 3.11 Å", "moved_from_there_Å": 0.06, "initial-state_shift_in_r²SCAN_eV": 0.25, "of_which_the_change_from_the_perfect_film_eV": 0.57, "shift_with_the_hole_eV": {"r²SCAN": 0.09, "LAK": 0.06, "HSE06": 0.11}}], "other_atoms_within_4_Å": {"columns": "the atom (and its neighbours), its distance from the defect in Å, its initial-state shift in r²SCAN, and the change in that from the perfect film, in eV", "rows": ["In 3 (5 O and 1 H, was 6 O) 2.05 0.51 0.61", "In 15 (5 O) 2.25 0.64 0.64", "O 141 (InGaZn) 2.63 0.36 0.44", "O 87 (In2Ga) 2.78 0.04 0.41", "O 88 (In2Ga) 2.87 -0.32 0.08", "O 109 (In3) 2.88 -0.50 0.10", "O 136 (InGaZn2) 2.94 -0.12 0.18", "Ga 44 (4 O) 3.02 -0.28 0.24", "O 112 (In3Ga) 3.05 0.38 0.02", "Zn 57 (4 O) 3.10 -0.14 0.06", "O 158 (In3Zn) 3.16 -0.01 0.15", "In 16 (6 O) 3.22 -0.11 0.05", "O 159 (InGa2Zn) 3.24 0.79 0.09", "O 120 (In2GaZn) 3.30 0.03 0.14", "Ga 36 (5 O) 3.50 0.06 0.04", "O 95 (InZn2) 3.52 -0.11 0.08", "O 153 (InGa2) 3.75 0.36 0.15", "O 110 (In3) 3.92 -0.20 0.05", "Ga 41 (4 O) 3.99 0.34 0.24"]}, "initial-state_shifts_in_r²SCAN_of_the_cell's_95_O": {"mean_change_from_the_perfect_film_of_the_13_within_4_Å_eV": 0.19, "greatest_eV": {"here": 0.83, "at_the_same_sites_in_the_perfect_film": 0.83}, "number_over_+0.8_eV": {"here": 1, "at_the_same_sites_in_the_perfect_film": 1}}, "rough_addition_to_the_shifts_beside_the_defect_if_it_were_alone,_with_no_background_or_free_carriers,_as_a_point_charge_in_the_film's_calculated_static_permittivity_eV": 0.2, "mean_seconds_for_one_hole_on_16_vCPUs,_with_the_last_two_starting_from_r²SCAN's_orbitals": {"the start in PBEsol": 315, "r²SCAN": 556, "LAK": 670, "HSE06": 3144}, "run_times": ["r²SCAN ground state, with core levels and field gradients, in VASP, 2 runs (168 atoms): 508 to 720 s each on 16 vCPUs (AMD EPYC, Intel Xeon).", "single points with a core hole in r²SCAN, then LAK, then HSE06, in VASP, 2 runs (168 atoms): 4,094 to 5,281 s each on 16 vCPUs (AMD EPYC).", "LAK ground state, with core levels and field gradients, in VASP (168 atoms): 877 s on 16 vCPUs (AMD EPYC).", "HSE06 ground state, with core levels and field gradients, in VASP (168 atoms): 2,960 s on 16 vCPUs (Intel Xeon)."]}